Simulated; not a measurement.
{"formula": "Pb4Zr3TiO12", "space_group": "P1", "property": "point defect", "of": {"defect": "Nb on Ti's site"}, "method": {"name": "r²SCAN supercell at one k-point, searched from several starting structures in PBEsol, relaxed in VASP, given its energies by single points in our DFT code, corrected for its size, and set against HSE06's band edges", "program": "VASP 6.6.1 for the supercells' structures, with our DFT code for their energies, our DFT code for the band edges and the permittivity, and pydefect 0.10.1 for the correction", "known_error": "Twenty donors' levels were 0.15 eV from measured ones on average, but the seven deeper than 0.1 eV were 0.4 off and the worst 1.4; formation energies were 0.5 eV off for Schottky and Frenkel pairs, nearly all in halides, and a like calculation of neutral oxygen vacancies was 0.8 eV off. All those tests but the oxygen vacancies' had VASP's energies for the supercells, and not our DFT code's. The cells weren't relaxed again in our DFT code, which would usually change the energies only slightly."}, "notes": ["Charges from +1 to −1 were calculated, in a supercell of 60 atoms whose images lie 10.1 Å apart. There, at one mean-value k-point, away from Γ, VASP relaxed eleven defect structures with PBEsol, and then, with r²SCAN, the best at each charge that the defect held. A relaxation stops, often at its first step in the second functional, once it is predicted to gain under 4 meV more in the first or 8 meV in the second, and that gain is counted. One that runs out of steps may have up to 50 meV left. The size correction (after Kumagai and Oba) uses a static permittivity of 36 to 136 by axis.", "Only the nearest neighbours are listed, so longer bonds may be left out. In such a compound of Pb and Ti, HSE06's gap may be too wide as well as too narrow, and the levels' depths err with it. The edges' error also passes into the formation energies of charged states, and of those with a shallow or localised carrier.", "The remaining notes are on the crystal's structure and ground state.", "In a wide-gap oxide of Ti, V, Nb, Ta, Mo or W, the gap in r²SCAN is typically 0 to 15% below the measured edge of absorption, by our tests.", "With spin–orbit coupling a gap in r²SCAN is usually too narrow, so it needn't be nearer the real one than the gap without."], "caution": "Some of these results are doubtful; see the notes after them.", "structure": {"cell": {"a": 5.81, "b": 5.876, "c": 10.075, "alpha": 73.4, "beta": 90.15, "gamma": 60.12}, "sites": [["Pb", "1a", 0, 0, 0], ["Pb", "1a", 0.2376, 0.5019, 0.7444], ["Pb", "1a", 0.4798, 0.0087, 0.476], ["Pb", "1a", 0.7277, 0.5178, 0.2364], ["Zr", "1a", 0.1369, 0.6946, 0.3721], ["Zr", "1a", 0.6442, 0.6903, 0.8777], ["Zr", "1a", 0.892, 0.1885, 0.6255], ["Ti", "1a", 0.3901, 0.1994, 0.1219], ["O", "1a", 0.0122, 0.8871, 0.5159], ["O", "1a", 0.0321, 0.3847, 0.0228], ["O", "1a", 0.0361, 0.3901, 0.4848], ["O", "1a", 0.2971, 0.8864, 0.7402], ["O", "1a", 0.3059, 0.9024, 0.2602], ["O", "1a", 0.3111, 0.3876, 0.2541], ["O", "1a", 0.5038, 0.9061, 0.0148], ["O", "1a", 0.5144, 0.39, 0.5116], ["O", "1a", 0.5263, 0.3901, -0.0004], ["O", "1a", 0.7748, 0.9036, 0.2382], ["O", "1a", 0.8227, 0.8853, 0.7706], ["O", "1a", 0.82, 0.3858, 0.7708]], "relaxed_in": "r²SCAN", "starting_structure": "a calculated one from the Materials Project"}, "values": {"host_band_gap_eV": 3.97, "stable_charges": [1], "further_charges_may_be_stable": true, "transition_levels": [], "formation_energy_with_fermi_level_at_valence_band_top_eV": {"+1": -2.39}, "formation_energy_with_fermi_level_in_mid_gap_eV": -0.4, "growth_for_these_energies": {"favours_the_defect": "most", "chemical_potentials_from_elements_at_0_K_eV": {"Nb": -4.46, "Ti": -5.23}, "in_equilibrium_with": ["the phases into which the crystal would decompose, in its place", "elemental Pb", "solid PbO from the Materials Project", "solid PbTiO₃ from the Materials Project", "solid Pb₁₄Nb₁₀O₃₉ from the Materials Project"]}}, "ground_state": {"method": "r²SCAN", "program": "our DFT code", "energy_above_hull_meV_per_atom": 35, "magnetic_order": "none"}, "notes_on_the_results": {"notes": ["Aligned by the mean electrostatic potential, HSE06's valence-band top lies 0.44 eV below r²SCAN's, and its conduction-band bottom 0.37 eV above r²SCAN's, whose gap is 3.17 eV with the supercell's settings. These values leave out spin–orbit coupling, which narrows the ground state's gap by 0.10 eV. Unless it is said below, a deep level stays put while those edges move, so its depth changes by that edge's shift.", "The formation energies and levels are from single points in our DFT code with r²SCAN, at the same k-point, on the structures that VASP relaxed: the perfect cell's and the defect's at charges of +1 and −1, and also as the trapped electron distorts it. The elements' energies are our DFT code's too, as the chemical potentials are. The structures, the spins, the orbitals that decide which states count and the relaxation that follows a capture are VASP's. So are r²SCAN's own gap and band edges above, and the energy by which the perfect crystal traps a carrier, which therefore compares only roughly with the energies here.", "It isn't known whether the defect can turn negative.", "At a charge of +1, it has 6 O at 1.94 to 2.12 Å, where Ti had 6 O at 1.87 to 2.17 Å. At a charge of 0 the defect has the localised electron. 84% of its orbital is on one Ti. The Ti's 6 bonds to O, of 1.89 to 2.15 Å, change by between −0.01 and +0.16 Å.", "These energies put the crystal 35 meV per atom above its competing phases of other formulas, so it is taken as level with them, which narrows the chemical potentials' range or fixes them.", "The following capture's numbers are only for information, and aren't settled, since the energy of one of its two charges isn't. At a charge of 0 the defect can capture a hole from the valence-band top, which frees 3.34 eV. The atoms then move, by 2.7 amu^½ Å in mass-weighted distance, and give 0.78 eV to phonons, so the emission peaks at 2.56 eV. Of that relaxation, 0.30 eV is the correction for the cell's size, mostly for the ions' polarisation beyond it. The motion and its forces are only those within the cell. By the forces that set off that motion, the phonons' mean energy is 75 meV, and so the Huang–Rhys factor is 10. That makes the band 0.57 eV wide at half its height in the cold, and 0.60 eV at 300 K. The two states' parabolas cross 2.1 eV up, which is the classical barrier to capture without light. Any error in HSE06's gap passes into these energies.", "Where Nb has a partly filled d or f shell, its levels are less sure, since r²SCAN misplaces such a shell. At a charge of −1 the extra electrons spread widely from each of the search's usual starting structures that settled in PBEsol, whose conduction band lies too low. So four distorted starting structures were relaxed again at a k-point where that band lies 0.13 eV higher. None gave a settled structure with those electrons localised in the gap. A DX centre isn't ruled out.", "An electron traps itself beside it by 0.65 eV, and in the perfect crystal by 0.60 eV, both by VASP, so the defect hardly binds it, and the energy and levels at a charge of 0 aren't counted.", "These numbers aren't settled, and are only for information. With the Fermi level at the valence-band top, the formation energy came out at 0.95 eV at a charge of 0. A localised carrier's energy is from an orbital of the distorted cell without it, and moves with its band edge from r²SCAN to HSE06. Counted from the valence-band top, the runs put the level (+1/0) at 3.34 eV.", "O₂ is taken as no richer than at 1000 K and 1 bar, and all else is at 0 K. With the Fermi level less than 2.39 eV above the valence-band top its energy is below zero, so it would form until it had pushed the Fermi level back.", "Another form of this crystal is 4 meV per atom lower, so this one may be unstable to a distortion that this supercell can't hold."]}, "run_times": {"this_property": ["Our DFT code, r²SCAN single point, 5 runs: from 20 s (60 atoms, 1 k-point, charged cell) to 38 s (20 atoms, 32 k-points) on 4 vCPUs (Intel Xeon), summing to 2.3 min.", "Our DFT code, HSE06 single point with band energies (20 atoms, 24 k-points, bands at 3 k-points): 2.1 min on 16 vCPUs (AMD EPYC).", "Our DFT code, r²SCAN single point with band energies (20 atoms, 75 k-points, bands at 4 k-points): 14 s on 16 vCPUs (AMD EPYC).", "Our DFT code, r²SCAN single point with band energies (20 atoms, 75 k-points, bands at 13 k-points): 1.8 min on 4 vCPUs (Intel Xeon).", "Our DFT code, r²SCAN DFPT Γ-point phonons, permittivity and Born charges with their ground state (20 atoms, 32 k-points, further k-points of its own for the field's response): 1.8 min on 16 vCPUs (AMD EPYC).", "Our DFT code, r²SCAN DFPT Γ-point phonons with their ground state (20 atoms, 140 k-points): 4.0 min on 16 vCPUs (AMD EPYC).", "pydefect, finite-size charge corrections, 18 runs: 1 to 3 s each on 4 vCPUs (AMD EPYC), summing to 33 s.", "Its runs, timed or not, include those on the perfect crystal, and any on an element, but not those behind its hull of competing phases."]}}